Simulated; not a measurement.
{"formula": "LaCuOSe", "space_group": "P4/nmm", "property": "an insulator's quasiparticle gap, as photoemission measures it", "method": {"name": "G₀W₀, starting from the crystal as relaxed in r²SCAN", "program": "dft", "settings": {"start": "r²SCAN"}, "as_run": ["G₀W₀ from r²SCAN, by the DFT code, on the structure that r²SCAN relaxed in the DFT code, with the screening's full dependence on frequency and without spin–orbit coupling or phonons. G₀W₀'s gap includes the effect of the self-energy's off-diagonal terms."], "by_quantity": ["band gap, least direct gap: G₀W₀ from r²SCAN"], "in_general": "One step of many-body perturbation theory corrects a starting functional's band edges for screened exchange and correlation. Excitons, phonons and spin–orbit coupling, which usually lower absorption edges, are left out. Started from r²SCAN it averaged 0.1 eV above 24 simple solids' measured gaps, and started from HSE06 0.3, scattering by 0.2. Those tests extrapolated the basis, where this calculation takes the DFT code's correction for it, and their errors needn't hold where compact d or f levels form a band edge. None of these tests had the self-energy's off-diagonal terms. The DFT code calculates the quasiparticle levels. Our own scripts extrapolate them in k-points, apply the DFT code's correction for the incomplete basis and the effect of its off-diagonal terms, interpolate the corrections onto the crystal's denser bands, and for heavy atoms may estimate spin–orbit coupling from its effect in r²SCAN."}, "caution": "Some of these results are doubtful; see the notes after them.", "structure": {"origin_choice": 2, "cell": {"a": 4.057, "c": 8.815}, "sites": [["La", "2c", 0.25, 0.25, 0.3596], ["Cu", "2a", 0.75, 0.25, 0], ["O", "2b", 0.75, 0.25, 0.5], ["Se", "2c", 0.25, 0.25, 0.8331]], "relaxed_in": "r²SCAN", "starting_structure": "a measured one from the Crystallography Open Database"}, "values": {"band_gap_by_G₀W₀_from_r²SCAN_in_eV": 2.82, "least_direct_gap_by_G₀W₀_from_r²SCAN_in_eV": 2.82, "excess_of_the_least_direct_gap_over_the_band_gap_by_G₀W₀_from_r²SCAN_in_eV": 0}, "notes_on_the_results": {"notes": ["G₀W₀ from r²SCAN, by the DFT code, on the structure that r²SCAN relaxed in the DFT code, with the screening's full dependence on frequency and without spin–orbit coupling or phonons. G₀W₀'s gap includes the effect of the self-energy's off-diagonal terms.", "Band gap by G₀W₀: 2.82 eV, direct, at Γ.", "In r²SCAN, G₀W₀'s two edge states lie 2.06 eV apart. With bare exact exchange in place of r²SCAN's exchange and correlation they would lie 11.1 eV apart, so screening and the bands' mixing together take back 8.3 eV. The quasiparticles' weights Z are 0.74 at the top and 0.80 at the bottom. G₀W₀ changes the order of the bands at the bottom's k-point: in r²SCAN another state there starts 0.22 eV lower, but G₀W₀ lifts it further.", "Convergence: 50 k-points, with the screening and the empty bands cut off at 100 eV, give an unconverged 2.46 eV between the two states that form the edges once the basis is corrected, but before the bands mix. Extrapolating the mesh, from 16 and 50 points, changes that by 0.00 eV. The DFT code's own correction for the incomplete basis, taken from two further runs on that finer mesh, one without it and one with it and with the program's own choice of bands and screening cutoff, changes it by +0.43 eV. The self-energy's off-diagonal terms, which let the bands mix, are from one more run on that mesh, with more bands, and change the gap by −0.07 eV. The numerical error is about ±0.25 eV, mostly from the basis. That error's share from the basis isn't measured for this crystal, but is taken as 40% of the correction, and at least 0.25 eV. That of the mixing is taken as 1% of the gap.", "r²SCAN can mix the empty f levels of La with the d levels, which the off-diagonal terms can undo. The weights Z, the gaps between the same states and any remark on the bands' order are for the states before they mix. The compact d and f levels of Cu and La converge very slowly with the basis in GW, so where they form a band edge, the gap rests on the DFT code's correction for that basis, and may be off by a few tenths of an eV. Spin–orbit coupling narrows r²SCAN's gap by 0.05 eV, and with its effect on each edge G₀W₀ would give about 2.77 eV, or more, since its conduction bottom may be another state.", "The self-energy's off-diagonal terms, which G₀W₀ usually leaves out, are included here. They change its band gap by −0.07 eV, and that figure may be off by an amount that isn't measured for this crystal."], "on_the_method": {"caveats": ["r²SCAN can mix the empty f levels of La with the d levels, which the off-diagonal terms can undo. The weights Z, the gaps between the same states and any remark on the bands' order are for the states before they mix. The compact d and f levels of Cu and La converge very slowly with the basis in GW, so where they form a band edge, the gap rests on the DFT code's correction for that basis, and may be off by a few tenths of an eV. Spin–orbit coupling narrows r²SCAN's gap by 0.05 eV, and with its effect on each edge G₀W₀ would give about 2.77 eV, or more, since its conduction bottom may be another state.", "The self-energy's off-diagonal terms, which G₀W₀ usually leaves out, are included here. They change its band gap by −0.07 eV, and that figure may be off by an amount that isn't measured for this crystal.", "The numerical error is about ±0.25 eV, mostly from the basis. That error's share from the basis isn't measured for this crystal, but is taken as 40% of the correction, and at least 0.25 eV. That of the mixing is taken as 1% of the gap."], "uncertainty_of_the_calculation": {"band gap": "0.25 eV"}}}, "run_times": {"this_calculation": ["G₀W₀@r²SCAN quasiparticle energies with their ground state, 2 runs (8 atoms, 381 bands, 100 eV screening cutoff): 11 s (16 k-points) and 37 s (50 k-points) on 4 vCPUs (AMD EPYC).", "G₀W₀@r²SCAN quasiparticle energies without the basis correction, with their ground state (8 atoms, 50 k-points, 381 bands, 100 eV screening cutoff): 41 s on 4 vCPUs (Intel Xeon).", "G₀W₀@r²SCAN quasiparticle energies with the basis correction, with their ground state (8 atoms, 50 k-points, 283 bands, 100 eV screening cutoff): 49 s on 4 vCPUs (Intel Xeon).", "G₀W₀@r²SCAN quasiparticle energies with the basis correction and off-diagonal terms, with their ground state (8 atoms, 50 k-points, 342 bands, 100 eV screening cutoff): 98 s on 16 vCPUs (Intel Xeon).", "r²SCAN single point with band energies (8 atoms, 64 k-points, bands at 12 k-points): 5 s on 4 vCPUs (AMD EPYC).", "r²SCAN+SOC single point with band energies (8 atoms, 64 k-points, with a search for the band edges over many further k-points): 10 s on 16 vCPUs (AMD EPYC).", "Together these used 38 vCPU-minutes."]}}